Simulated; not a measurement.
{"formula": "BaTiOF4", "space_group": "Pbcm", "property": "Seebeck coefficient against doping and temperature", "of": {"carriers": "holes"}, "method": {"name": "Boltzmann equation at a constant relaxation time, on r²SCAN's bands with spin–orbit coupling", "program": "The DFT code and BoltzTraP2 26.3.1", "known_error": "In our only tests with gaps over 1 eV in r²SCAN, on three oxides and TiCoSb, whose gaps reach 2.2 eV, it fell short of all 14 measured coefficients, typically by a third. Our checks add no k-points between the lines that a note describes, so a value can occasionally be off by several times what they show, above all where many bands cross near an edge, as in a supercell."}, "notes": ["Each mass is that of one parabolic band with as many holes and the same conductivity or Seebeck coefficient.", "While one sign of carrier conducts, the coefficient depends on how the relaxation time changes with energy, and not on its length. The second set of values has scattering in proportion to the density of states, which in doped crystals missed measurements by more, nearly always falling short, and sometimes had the wrong sign.", "The highest power factor is sought among the dopings of 10¹⁷ to 10²¹ per cm³ that give the coefficient the carriers' own sign, and leave the Fermi level within 0.5 eV of the gap.", "Doping only moves the Fermi level in the static crystal's bands, which is crude at 10²¹ per cm³. Phonon drag and polarons are left out, and whether the crystal can be so doped or so heated isn't calculated.", "The remaining notes are on the crystal's structure and ground state.", "In a wide-gap oxide of Ti, V, Nb, Ta, Mo or W, the gap in r²SCAN is typically 0 to 15% below the measured edge of absorption, by our tests."], "caution": "Some of these results are doubtful; see the notes after them.", "structure": {"cell": {"a": 5.152, "b": 13.741, "c": 5.532}, "sites": [["Ba", "4d", 0.2415, 0.0932, 0.25], ["Ti", "4d", 0.186, 0.8232, 0.25], ["O", "4c", 0.9533, 0.25, 0], ["F", "4d", 0.1023, 0.4134, 0.25], ["F", "4d", 0.4905, 0.2647, 0.25], ["F", "8e", 0.3188, 0.5816, 0.5126]], "relaxed_in": "r²SCAN", "starting_structure": "a measured one from the Crystallography Open Database"}, "values": {"net_doping_per_cm3": [1e+18, 1e+19, 1e+20, 1e+21], "seebeck_coefficient_microvolt_per_K": {"300 K": [704, 506, 307, 109], "600 K": [750, 551, 352, 151], "900 K": [771, 573, 374, 171]}, "seebeck_coefficient_with_scattering_by_density_of_states_microvolt_per_K": {"300 K": [704, 506, 308, 115], "600 K": [760, 561, 363, 164], "900 K": [783, 585, 386, 184]}, "seebeck_coefficient_by_axis_microvolt_per_K": {"a": {"300 K": [694, 495, 296, 85], "600 K": [718, 520, 320, 108], "900 K": [736, 538, 338, 132]}, "b": {"300 K": [null, null, null, null], "600 K": [null, null, null, null], "900 K": [null, null, null, null]}, "c": {"300 K": [708, 510, 311, 113], "600 K": [755, 557, 358, 156], "900 K": [776, 578, 379, 176]}}, "conductivity_over_relaxation_time_1e18_per_ohm_m_s": {"300 K": [0.01, 0.1, 1.0, 9.7], "600 K": [0.0093, 0.092, 0.92, 8.6], "900 K": [0.0083, 0.083, 0.82, 7.7]}, "conductivity_over_relaxation_time_by_axis_1e18_per_ohm_m_s": {"a": {"300 K": [0.0013, 0.013, 0.13, 1.1], "600 K": [0.00096, 0.0095, 0.094, 0.78], "900 K": [0.00072, 0.0072, 0.071, 0.59]}, "b": {"300 K": [null, null, null, null], "600 K": [null, null, null, null], "900 K": [null, null, null, null]}, "c": {"300 K": [0.026, 0.26, 2.6, 25], "600 K": [0.024, 0.24, 2.4, 23], "900 K": [0.022, 0.22, 2.2, 21]}}, "fermi_level_below_the_valence_band_top_eV": {"300 K": [-0.16, -0.1, -0.04, 0.05], "600 K": [-0.36, -0.24, -0.12, 0.03], "900 K": [-0.57, -0.39, -0.21, 0.0]}, "conductivity_mass_in_electron_masses": {"300 K": [2.7, 2.7, 2.7, 2.9], "600 K": [3.0, 3.0, 3.1, 3.3], "900 K": [3.4, 3.4, 3.4, 3.6]}, "seebeck_mass_in_electron_masses": {"300 K": [5.1, 5.1, 5.0, 4.0], "600 K": [3.6, 3.6, 3.6, 3.1], "900 K": [2.9, 2.9, 2.8, 2.5]}, "highest_power_factor_over_relaxation_time_1e10_W_per_m_K2_s": {"300 K": 14, "600 K": 21, "900 K": 23}, "doping_at_that_power_factor_per_cm3": {"300 K": 4e+20, "600 K": 7e+20, "900 K": 8e+20}, "seebeck_coefficient_at_that_power_factor_microvolt_per_K": {"300 K": 178, "600 K": 185, "900 K": 192}, "gap_of_these_bands_eV": 3.93}, "ground_state": {"method": "r²SCAN", "program": "dft", "energy_above_hull_meV_per_atom": 0, "magnetic_order": "none"}, "notes_on_the_results": {"notes": ["The bands have a gap of 3.93 eV, against a gap of 3.93 eV without spin–orbit coupling.", "The sums count the calculated bands' states within 1.2 eV of the band edges, with BoltzTraP2's limit on the Fermi function's argument (fd._FD_XMAX) set to 60. For the second set, our script finds the mean squared velocity at each energy in bins of 0.005 meV, on up to eight randomly shifted k-meshes.", "BoltzTraP2 interpolated the bands from 333 k-points that symmetry leaves distinct, and misses further points near the edges by about 1 meV. The crystal's lattice planes lie up to 13.7 Å apart, so each k-point near a band edge was put on a line of 16 across the zone, at right angles to those planes. As a check, the sums were repeated with lines of half as many, and with a Fourier series that is smoother from one line to the next, each time with other random shifts. That changes the given tables of Seebeck coefficients and conductivities by 3% or less, with a coefficient's size taken as at least 86 μV/K and at most 500. Any that it changes by over 5%, or doesn't give, is null, as is an axis's coefficient wherever its conductivity is. So is any mass or power factor that rests on one, or itself changes by over 10%, or whose best doping isn't settled.", "The values without an axis are for grains of all orientations side by side. It can conduct under 5% as well along a as it does at best, so the coefficient there is of little use."]}, "run_times": {"this_property": ["r²SCAN+SOC single point with band energies, 2 runs (28 atoms, 24 k-points): 29 s (bands at 27 k-points) and 54 s (bands at 70 k-points) on 16 vCPUs (AMD EPYC).", "r²SCAN+SOC single point with band energies, 2 runs (28 atoms, 24 k-points, bands at 131 k-points): 3.0 to 3.8 min each on 16 vCPUs (Intel Xeon).", "BoltzTraP2, band interpolation and Boltzmann transport, 3 runs (28 atoms, 22 bands): from 36 s (185 irreducible k-points) to 46 s (333 irreducible k-points) on 4 vCPUs (AMD EPYC), summing to 2.0 min.", "Together these used 2.3 vCPU-hours."]}}